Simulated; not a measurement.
{"formula": "RbNF6", "space_group": "R-3", "property": "effective masses", "method": {"name": "r²SCAN without spin–orbit coupling or phonons, as the bare bands' conductivity masses, averaged over each edge's carriers at 300 K", "program": "The DFT code and BoltzTraP2 26.3.1"}, "notes": ["A carrier's mass is the harmonic mean over directions.", "The distance to the next band is the least at one k-point, among the states within 0.1 eV of the edge.", "Values are capped at 50 mₑ. A heavier mass is only rough, and the interpolation's noise can make it far too light.", "Coordinates of k are in the reciprocal axes of the conventional cell.", "The remaining notes are on the crystal's structure and ground state.", "The gap of a halide in r²SCAN is typically 25 to 35% too narrow, by our tests."], "caution": "Some of these results are doubtful; see the notes after them.", "structure": {"cell": {"a": 7.214, "c": 7.187}, "sites": [["Rb", "3a", 0, 0, 0], ["N", "3b", 0, 0, 0.5], ["F", "18f", 0.0481, 0.1958, 0.6258]], "relaxed_in": "r²SCAN", "starting_structure": "a calculated one, made by putting other elements into a structure from the Materials Project or the Crystallography Open Database and relaxing it with the learned potential PET-OMat"}, "values": {"electron_mass_mₑ": 2.2, "electron_masses_by_direction_mₑ": {"in the ab plane": 2.0, "along c": 2.5}, "electron_density_of_states_mass_mₑ": 2.0, "effective_density_of_conduction_states_at_300_K_per_cm3": 7e+19, "conduction_bottom_at": "Γ", "distance_to_the_next_conduction_band_eV": 3.87, "hole_mass_mₑ": "over 50", "hole_masses_by_direction_mₑ": {"in the ab plane": "over 50", "along c": "over 50"}, "hole_density_of_states_mass_mₑ": "over 50", "valence_top_at": "zone-boundary point k = (0.5, 0, 0.5)", "distance_to_the_next_valence_band_eV": 0.0}, "ground_state": {"method": "r²SCAN", "program": "dft", "energy_above_hull_meV_per_atom": 256, "magnetic_order": "none"}, "notes_on_the_results": {"notes": ["Holes, whose edge lies at the zone-boundary point k = (0.5, 0, 0.5): 51 mₑ in the ab plane and 110 along c, with a harmonic mean of 61. Their density-of-states mass, with all bands and valleys, is 54 mₑ. At the edge's own wavevector, the next band lies 0.07 eV lower. Among the states within 0.1 eV of the edge, that vertical distance falls to zero.", "The gap of these bands, 2.67 eV, is well under HSE06's with spin–orbit coupling, 4.62, so their edges may be other states than the real ones, or have other shapes."], "on_the_method": {"known_error": "We have no test on bands as narrow as its holes', whose masses depend strongly on the functional, and whose real carriers often hop as small polarons."}}, "run_times": {"this_property": ["r²SCAN single point with band energies, 3 runs (8 atoms, 100 k-points): from 5 s (bands at 96 k-points) to 6 s (bands at 181 k-points) on 4 vCPUs (AMD EPYC), summing to 16 s.", "r²SCAN single point with band energies, 2 runs (8 atoms, 100 k-points, bands at 320 k-points): 5 to 6 s each on 16 vCPUs (AMD EPYC).", "BoltzTraP2, band interpolation and Boltzmann transport (8 atoms, 4 bands, 240 irreducible k-points): 7 s on 4 vCPUs (Intel Xeon).", "Together these used 4.5 vCPU-minutes."]}}